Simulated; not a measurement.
{"formula": "Zn4InGaO7", "space_group": "P6_3/mmc", "property": "quasiparticle band gap", "method": {"name": "G₀W₀ from r²SCAN with the DFT code's correction for the incomplete basis and the self-energy's off-diagonal terms, without phonons or spin–orbit coupling, but for the values that name the coupling", "program": "The DFT code, with the basis correction and the off-diagonal terms from", "known_error": "In our tests on 8 compounds of Zn, G₀W₀ from r²SCAN with the basis correction and the self-energy's diagonal alone missed 4 measured band gaps by 0.3 eV on average (by 11% in the median) and by 0.6 at worst, and was too wide in 3 and too narrow in 1. It lay from 0.13 eV below to 1.20 eV above the 4 measured optical gaps, which excitons can lower, and differed from them by 18% in the median. Spin–orbit coupling was included in those tests. This record also has the off-diagonal terms, which usually narrow the gaps of Zn's oxides. With them and with spin–orbit coupling, in 3 compounds of Zn, G₀W₀ from r²SCAN missed 3 measured band gaps by 0.2 eV on average (by 9% in the median) and by 0.3 at worst, and was too wide in 2 and too narrow in 1."}, "notes": ["For the gap with spin–orbit coupling, each band edge is moved as the coupling moves it in r²SCAN.", "Excitons absorb light below this gap: by some tens of meV in a covalent semiconductor, by up to several tenths of an eV in an oxide, and by 1 to 4 eV where molecular ions or separate groups, such as NO₂⁻ or VO₄³⁻, hold them."], "structure": {"cell": {"a": 3.279, "c": 32.833}, "sites": [["Zn", "4e", 0, 0, 0.1713], ["Zn", "4f", "1/3", "2/3", 0.0928], ["In", "2a", 0, 0, 0], ["Ga", "2c", "1/3", "2/3", 0.25], ["O", "2b", 0, 0, 0.25], ["O", "4e", 0, 0, 0.1114], ["O", "4f", "1/3", "2/3", 0.0331], ["O", "4f", "1/3", "2/3", 0.19]], "relaxed_in": "r²SCAN", "starting_structure": "a calculated one from the Materials Project"}, "values": {"band_gap_eV": 3.38, "gap_type": "direct", "valence_top_at": "Γ", "conduction_bottom_at": "Γ", "least_direct_gap_eV": 3.38, "numerical_error_eV": 0.25, "quasiparticle_weight_at_valence_top": 0.76, "quasiparticle_weight_at_conduction_bottom": 0.83, "gap_between_the_same_states_in_r²SCAN_eV": 1.54, "gap_between_the_same_states_with_bare_exchange_eV": 11.4, "band_gap_with_spin_orbit_eV": 3.37, "least_direct_gap_with_spin_orbit_eV": 3.37}, "measured": ["Measured on InGaZn4O7 (amorphous): optical gap 2.85 eV (298 K, nominal target composition, film Zn content differs, Tauc plot)."], "ground_state": {"method": "r²SCAN", "program": "dft", "energy_above_hull_meV_per_atom": 13, "band_gap_eV": 1.54, "magnetic_order": "none"}, "notes_on_the_results": {"notes": ["On 72 k-points, with the screening and the empty bands cut off at 100 eV, G₀W₀'s gap is an unconverged 2.91 eV between the two states that form the edges with the basis correction, but before the bands mix. Extrapolating the mesh, from 27 and 72 points, changes that by 0.00 eV. The DFT code's own correction for the incomplete basis, taken from two further runs on that finer mesh, one without it and one with it and with the program's own choice of bands and screening cutoff, changes it by +0.61 eV. The self-energy's off-diagonal terms, which let the bands mix, are from one more run on that mesh, and change the gap by −0.13 eV. The numerical error is about ±0.25 eV, mostly from the basis. The basis's share of that error isn't measured for this crystal, but is taken as 40% of the correction, and at least 0.25 eV. That of the mixing isn't estimated, and is left out.", "G₀W₀ more than doubles r²SCAN's gap, so it depends more than usual on that start. In our tests on 14 such crystals (with an extrapolated basis), a start from HSE06 gave 0.1 to 1.3 eV more, with a median of 0.45.", "Where r²SCAN mixes Zn's filled 3d levels into the valence top, the off-diagonal terms can undo part of that and raise the top, though no second code has checked by how much.", "The weights Z, the gaps between the same states and any remark on the bands' order are for the states before they mix.", "The compact d levels of Zn converge very slowly with the basis in GW, so where they form a band edge, the gap rests on the DFT code's correction for that basis, and may be off by a few tenths of an eV. Its accuracy isn't established for Zn, where the error may be larger.", "Spin–orbit coupling changes r²SCAN's gap by under 0.02 eV.", "The quasiparticle equation is linearised, but for the off-diagonal terms' effect, which is the difference between its roots with and without them. The weights Z are from the runs without the basis correction.", "The DFT code gives the quasiparticle levels and their correction for the basis, and our own scripts extrapolate them in k-points and interpolate them onto a denser mesh of k-points."]}, "run_times": {"this_property": ["G₀W₀@r²SCAN quasiparticle energies with their ground state (26 atoms, 16 k-points, 810 bands, 100 eV screening cutoff): 51 s on 4 vCPUs (AMD EPYC).", "G₀W₀@r²SCAN quasiparticle energies with their ground state (26 atoms, 27 k-points, 810 bands, 100 eV screening cutoff): 28 s on 16 vCPUs (AMD EPYC).", "G₀W₀@r²SCAN quasiparticle energies with their ground state (26 atoms, 72 k-points, 810 bands, 100 eV screening cutoff): 84 s on 60 vCPUs (Intel Xeon).", "r²SCAN single point with band energies, 2 runs (26 atoms, 49 k-points): 13 s (bands at 7 k-points) and 17 s (bands at 8 k-points) on 4 vCPUs (AMD EPYC).", "G₀W₀@r²SCAN quasiparticle energies without the basis correction, with their ground state (26 atoms, 72 k-points, 810 bands, 100 eV screening cutoff): 17 min on 4 vCPUs (Intel Xeon).", "G₀W₀@r²SCAN quasiparticle energies with the basis correction, with their ground state (26 atoms, 72 k-points, 536 bands, 101 eV screening cutoff): 20 min on 4 vCPUs (Intel Xeon).", "G₀W₀@r²SCAN quasiparticle energies with the basis correction and off-diagonal terms, with their ground state (26 atoms, 72 k-points, 536 bands, 101 eV screening cutoff): 7.3 min on 4 vCPUs (Intel Xeon).", "r²SCAN+SOC single point with band energies (26 atoms, 49 k-points, with a search for the band edges over many further k-points): 17 s on 16 vCPUs (AMD EPYC).", "Together these used 4.6 vCPU-hours."]}}